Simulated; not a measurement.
{"formula": "AgPb(CO3)2", "space_group": "C2/c", "property": "band gap", "method": {"name": "HSE06, without phonons or spin–orbit coupling, but for the values that name the coupling", "program": "dft", "known_error": "We have no test on such magnets, and in our tests on 44 magnetic insulators of 3d metals HSE06 missed the measured gap by 0.7 eV on average."}, "notes": ["Whether the gap is direct is judged in the zone of the magnetic cell, which is twice as large as the crystal's primitive cell and folds its bands.", "That is with the moments along c, and is only an estimate, since a magnet's band edges may be other states in the two methods.", "The remaining notes are on the crystal's structure and ground state.", "r²SCAN can choose the wrong magnetic order, or give one to a crystal that really has none."], "caution": "The crystal's structure or ground state is in some doubt; see the notes after the results.", "structure": {"cell": {"a": 8.628, "b": 9.492, "c": 6.374, "beta": 100.21}, "sites": [["Ag", "4e", 0, 0.0986, 0.25], ["Pb", "4e", 0, 0.6448, 0.25], ["C", "8f", 0.2292, 0.3663, 0.2324], ["O", "8f", 0.1261, 0.4425, 0.1165], ["O", "8f", 0.1392, 0.0839, 0.6705], ["O", "8f", 0.2077, 0.2324, 0.2512]], "relaxed_in": "r²SCAN", "starting_structure": "a calculated one from the Alexandria database"}, "values": {"band_gap_eV": 1.35, "gap_type": "indirect", "least_direct_gap_eV": 1.49, "band_gap_with_spin_orbit_eV": 1.34, "sizes_of_the_largest_moments_within_atomic_spheres_μB": {"Ag": 0.48}}, "ground_state": {"method": "r²SCAN", "program": "dft", "energy_above_hull_meV_per_atom": 26, "band_gap_eV": 0.53, "band_gap_with_spin_orbit_eV": 0.52, "magnetic_order": "antiferromagnetic"}, "notes_on_the_results": {"notes": ["The gap with spin–orbit coupling is HSE06's, less the 0.01 eV that the coupling takes from the gap in r²SCAN on this structure.", "The coupling changes the ground state's gap by at most a third, and on average narrows its direct gaps by under a third of the least one, so the bands are taken not to be inverted by it.", "The remaining notes are on the crystal's structure and ground state.", "The ground state's band edges weren't searched for again with spin–orbit coupling, so its gap with that may be too wide."]}, "run_times": {"this_property": ["HSE06 single point with band energies (40 atoms, 20 k-points, bands at 9 k-points, spin-polarised): 1.8 min on 32 vCPUs (Intel Xeon)."]}}